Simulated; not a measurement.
{"formula": "C20H18N4NiO6", "space_group": "P-1", "property": "Bader charges", "method": {"name": "r²SCAN+rVV10, with Bader's analysis of the density", "program": "our DFT code", "known_error": "In our tests on over 100 crystals, our DFT code's and VASP's mean charges of an element differed by 0.01 e in the median, and by about 0.3 e at most, in perchlorates, where our DFT code's match a calculation with all the electrons."}, "notes": ["Sites are numbered by element in the order of the structure's list, and are given only where an element's atoms differ by 0.05 e or more.", "A Bader charge is not an oxidation state: in a salt it's usually smaller, and in an alloy it also counts how the atoms share the space.", "Our own script averages the atoms' charges, and gives any maximum of the density on a bond between two like atoms of a non-metal or metalloid to those atoms.", "The remaining notes are on the crystal's structure and ground state.", "Without a U, the gap in r²SCAN+rVV10 of a compound with moments on an open d shell can be several times too narrow.", "r²SCAN+rVV10 can choose the wrong magnetic order, or give one to a crystal that really has none."], "caution": "The crystal's structure or ground state is in some doubt; see the notes after the results.", "values": {"mean_charges_e": {"N": -0.83, "H": 0.25, "Ni": 1.37, "C": 0.25, "O": -1.25}, "charges_of_unlike_sites_e": {"N1": -0.8, "N2": -0.87, "H1": 0.06, "H2": 0.06, "H3": 0.59, "H4": 0.12, "H5": 0.08, "H6": 0.65, "H7": 0.08, "H8": 0.55, "H9": 0.06, "C1": -0.05, "C2": -0.06, "C3": 0.52, "C4": -0.05, "C5": 1.74, "C6": -0.01, "C7": -0.04, "C8": 0.46, "C9": -0.01, "C10": -0.02, "O1": -1.21, "O2": -1.27, "O3": -1.28}, "mean_basin_volumes_Å3": {"N": 11.8, "H": 4.7, "Ni": 8.9, "C": 9.7, "O": 16.2}}, "structure": {"cell": {"a": 6.454, "b": 6.964, "c": 10.195, "alpha": 79.79, "beta": 81.82, "gamma": 74.73}, "sites": [["N", "2i", 0.2203, 0.7392, 0.0565], ["N", "2i", 0.3482, 0.7001, 0.1565], ["H", "2i", 0.0439, 0.4713, 0.3733], ["H", "2i", 0.0166, 0.7972, 0.4398], ["H", "2i", 0.1158, 0.9043, 0.7611], ["H", "2i", 0.1156, 0.5553, 0.9555], ["H", "2i", 0.224, 0.3845, 0.7889], ["H", "2i", 0.3024, 0.9781, 0.8006], ["H", "2i", 0.3528, 0.9139, 0.4151], ["H", "2i", 0.3883, 0.822, 0.1841], ["H", "2i", 0.3833, 0.2225, 0.4174], ["Ni", "1a", 0, 0, 0], ["C", "2i", 0.1001, 0.5842, 0.6165], ["C", "2i", 0.1341, 0.7346, 0.5121], ["C", "2i", 0.2063, 0.5624, 0.034], ["C", "2i", 0.2511, 0.5028, 0.7083], ["C", "2i", 0.3187, 0.1924, 0.1205], ["C", "2i", 0.3197, 0.4046, 0.1216], ["C", "2i", 0.322, 0.8019, 0.4989], ["C", "2i", 0.4135, 0.5009, 0.1991], ["C", "2i", 0.436, 0.5759, 0.6985], ["C", "2i", 0.4713, 0.7242, 0.5921], ["O", "2i", 0.1428, 0.0091, 0.8021], ["O", "2i", 0.1944, 0.1699, 0.042], ["O", "2i", 0.4318, 0.0509, 0.1956]], "relaxed_in": "r²SCAN+rVV10", "starting_structure": "a measured one from the Crystallography Open Database"}, "ground_state": {"method": "r²SCAN+rVV10", "program": "our DFT code", "energy_above_hull_meV_per_atom": 189, "magnetic_order": "ferromagnetic", "kind_of_order_is_decided_in_this_method": false}, "notes_on_the_results": {"notes": ["The remaining notes are on the crystal's structure and ground state.", "Its volume ends 5% smaller than in the measured structure from which it began. The calculation leaves out thermal and zero-point expansion.", "The magnetic order is undecided, since the lowest states are too close to rank with confidence."]}, "run_times": {"this_property": ["Our DFT code, r²SCAN+rVV10 single point with Bader charges (49 atoms, 112 k-points, spin-polarised): 93 s on 16 vCPUs (AMD EPYC)."]}}